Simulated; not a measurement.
{"formula": "K2VTe3O12", "space_group": "R-3m", "property": "electric field gradients and quadrupole couplings", "method": {"name": "r²SCAN", "program": "dft", "known_error": "In our tests on 74 crystals, none a known magnet or with a U, 83 quadrupole couplings lay typically 10% from the measured ones, but small ones can be far off, and in four salts with nearly degenerate d orbitals Fe's Mössbauer splittings were mostly 1.6 to 3 times too large."}, "notes": ["The gradients are for atoms at rest. Vzz is the tensor's principal value of largest size. A coupling is the size of eQVzz/h, for the isotope's tabulated quadrupole moment Q (Stone, IAEA, INDC(NDS)-0833, 2021). A site's number counts its element's sites in the structure's order.", "Spin–orbit coupling is left out, which can move the gradients at and beside Te. In our tests it moved some heavy elements' by next to nothing, and Bi's in Bi₂Se₃ by over half.", "The gradients are those of the magnetic state, whose order, uneven filling of the orbitals or slight distortion can give a site a gradient or an asymmetry that the structure's symmetry forbids. Where it makes a site's atoms differ, the largest is given. An NQR line leaves out the hyperfine field of that order, which would split it.", "The remaining notes are on the crystal's structure and ground state.", "r²SCAN can choose the wrong magnetic order, or give one to a crystal that really has none."], "caution": "The crystal's structure or ground state is in some doubt; see the notes after the results.", "structure": {"cell": {"a": 7.168, "c": 17.091}, "sites": [["K", "6c", 0, 0, 0.3661], ["V", "3a", 0, 0, 0], ["Te", "9d", 0.5, 0, 0.5], ["O", "18h", 0.1292, 0.8708, 0.9397], ["O", "18h", 0.1316, 0.8684, 0.1938]], "relaxed_in": "r²SCAN", "starting_structure": "a calculated one from the Alexandria database"}, "values": {"sites": {"K": {"Vzz_1e21_V_per_m2": 0.15, "asymmetry": 0.0, "isotope": "39K", "quadrupole_coupling_size_MHz": 0.219, "highest_NQR_line_MHz": 0.11}, "V": {"Vzz_1e21_V_per_m2": -9.84, "asymmetry": 0.0, "Vzz_axis": "along c", "isotope": "51V", "quadrupole_coupling_size_MHz": 12.4, "highest_NQR_line_MHz": 2.65}, "Te": {"Vzz_1e21_V_per_m2": -17.5, "asymmetry": 0.21}, "O1": {"Vzz_1e21_V_per_m2": 12.8, "asymmetry": 0.12, "isotope": "17O", "quadrupole_coupling_size_MHz": 7.93, "highest_NQR_line_MHz": 2.37}, "O2": {"Vzz_1e21_V_per_m2": 13.6, "asymmetry": 0.62, "isotope": "17O", "quadrupole_coupling_size_MHz": 8.43, "highest_NQR_line_MHz": 2.38}}}, "ground_state": {"method": "r²SCAN", "program": "dft", "energy_above_hull_meV_per_atom": 2, "magnetic_order": "antiferromagnetic"}, "notes_on_the_results": {"notes": ["By Löwdin's projections, V's d orbitals hold 3.14 electrons, and dxy + dx²−y² − (dxz + dyz)/2 − dz² is −0.59, with z along the axis of Vzz. These counts move charge from anions to cations, so they compare only between sites with like neighbours, and to about 0.03 electron. A positive imbalance makes Vzz more positive, but uneven p orbitals, which aren't counted, often outweigh it.", "The remaining notes are on the crystal's structure and ground state.", "The spins lie 7.0 Å or more apart and hardly couple, so they would be paramagnetic at all but the lowest temperatures.", "Without a U, the gap in r²SCAN of a compound with moments on an open d shell can be several times too narrow."]}, "run_times": {"this_property": ["r²SCAN single point with electric field gradients (36 atoms, 98 k-points, spin-polarised): 29 s on 16 vCPUs (Intel Xeon).", "r²SCAN single point (36 atoms, 98 k-points, spin-polarised): 63 s on 16 vCPUs (Intel Xeon).", "Together these used 25 vCPU-minutes."]}}